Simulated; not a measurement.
{"series": "XPS lines: Interstitial N at the interface, for orthorhombic Hf₀.₅Zr₀.₅O₂ between electrodes, by the electrode", "what_changes": "the electrode. The atom with the hole differs too, as each member says", "about": "These values are gathered from the members' own records, and the series may have further members that aren't given here. A pair of members is compared in the methods that have both. The methods disagree on it if two put it in opposite orders, each by more than any stated margin, and it's otherwise too close to tell if one is within that margin. Signs are counted likewise. A percentage is null where the mean size is within the margin. Agreement between methods doesn't show that they're right.", "quantities": [{"quantity": "the added atom's N 1s binding energy from the Fermi level, in eV", "methods_and_checks": ["XPS binding energies by ΔSCF in VASP 6.6.1, with plane waves to 420 eV and PAW potentials, in the meta-GGA r²SCAN, the meta-GGA LAK and the GGA PBEsol, each self-consistent. A binding energy is the total energy with one core electron taken from one atom, less the ground state's, with the atoms held. The valence electrons relax about the hole. The hole is spherical and has no spin, and the other core electrons are frozen, so there are no multiplets, spin–orbit splittings, satellites or widths. The structures were relaxed beforehand in our DFT code's r²SCAN. The runs have the one k-point (¼, ¼, 0), 0.2 eV of Gaussian smearing and no spin. The electron goes to the Fermi level, so the cell stays neutral. The hole's periodic images are removed by this study's own model of a Gaussian charge between grounded plates, with the oxide's calculated optical permittivity. The metal's electrons screen the hole, partly on its own atom, whose gain is counted in the bands within about 1 eV of the Fermi level. Holes are made only in the metal and within about 5.5 Å of it, since in so small a cell a further one and its images can pull the oxide's conduction band down to the Fermi level. The defect has the lowest form that a search found near its site, from starts that were built by rule or proposed by learned potentials. It's named as it was built, and its bonds show what it became. Only a few of the added and near atoms have a hole. Most near ones were picked for a bond to an added atom or for the largest change of their potential in our DFT code, so they aren't typical. The Fermi level sets its charge. Its own images are removed by that model too, with the static permittivity and a charge that is fitted to the far atoms' levels. Each binding energy is calculated as a difference from the same line in a gas, and put on an absolute scale by the measured N 1s at 405.56 eV in NH₃ (as given in Huang, J. Chem. Theory Comput., 20, 7990, 2024). A shift uses no measured value. Against measurements, this study's HSE06 values (r²SCAN's at metals) were off on average by 0.32 eV (28.4%) in 55 shifts of atoms at interfaces or defects (with the right sign in 50 of the 51 of 0.3 eV or more), 0.33 eV (12.1%) in 16 shifts between layers (with the right sign in 16 of the 16 of 0.3 eV or more) and 0.42 eV (42% of a typical shift of 1 eV) in 38 lines counted from another element's or from a metal's Fermi level. Our marks are 25% with nine right signs in ten for each of the first two groups, and 0.5 eV for the third. By those, the first misses. Without GeO₂'s values, whose miss led us to change Ge's PAW file, the first group was 0.29 eV (26.6%) off, and the first misses. 49 more measured values have no calculated one. A measured peak's assignment to a bonding is itself often inferred, and some were measured on another shell, as Ga's and Ge's 3d. As a test of the frozen core, HSE06's shifts between gas molecules were set against all-electron ΔSCF in PySCF: N 1s was, on average over 5 shifts, 0.07 eV (2%) off. Each value is one atom's, in one small model, and atoms of one bonding differ by a few tenths of an eV in a glass. The core is frozen but for the hole."], "members": [{"member": "TiN(111) with 5.6 more O per nm²: interstitial N, 1.4 Å outside the electrode's outer plane at interface 2: N375, added, with bonds to three Ti and two Zr", "note": "With the defect, O345 lies 2.3 Å from its own site in the clean stack; the added N375 has taken the site of O345; 8 bonds beyond the defect's own atoms have formed or broken, so the changes include a rearrangement of the stack.", "r²SCAN": 396.53, "LAK": 396.43, "PBEsol": 396.76}, {"member": "TiN(111) with 5.6 more O per nm²: interstitial N, 1.5 Å outside the electrode's outer plane at interface 1: N375, added, with bonds to three Ti and two Hf", "note": "With the defect, the added N375 has taken the site of O146, which has moved by 3.5 Å; 10 bonds beyond the defect's own atoms have formed or broken, so the changes include a rearrangement of the stack.", "r²SCAN": 397.24, "LAK": 397.18, "PBEsol": 397.42}, {"member": "TiN(111): interstitial N, 1.4 Å outside the electrode's outer plane at interface 1: N357, added, with bonds to three Ti and two Zr", "r²SCAN": 396.96, "LAK": 396.85, "PBEsol": 397.2}, {"member": "W(001) with 6.0 more O per nm²: interstitial N, in the electrode's outer plane at interface 1: N275, added, with bonds to four W", "note": "With the defect, O263 lies 1.4 Å from its own site in the clean stack.", "r²SCAN": 397.5, "LAK": 397.39, "PBEsol": 397.8}], "agreement": {"margin": 0.1, "all methods": {"on_each_member's_sign": {"agree": 4, "disagree": 0}, "on_each_pair's_order": {"agree": 6, "disagree": 0}}, "LAK against r²SCAN": {"on_each_member's_sign": {"agree": 4, "disagree": 0}, "on_each_pair's_order": {"agree": 6, "disagree": 0}, "mean_difference": -0.095, "mean_absolute_difference_as_percent_of_the_mean_size": 0.0, "mean_absolute_difference_in_changes_between_members_as_percent_of_their_mean_size": 5.0}, "PBEsol against r²SCAN": {"on_each_member's_sign": {"agree": 4, "disagree": 0}, "on_each_pair's_order": {"agree": 6, "disagree": 0}, "mean_difference": 0.238, "mean_absolute_difference_as_percent_of_the_mean_size": 0.1, "mean_absolute_difference_in_changes_between_members_as_percent_of_their_mean_size": 11.6}}}, {"quantity": "the change that the defect makes in an atom's O 1s binding energy, in eV", "methods_and_checks": ["XPS binding energies by ΔSCF in VASP 6.6.1, with plane waves to 420 eV and PAW potentials, in the meta-GGA r²SCAN, the meta-GGA LAK and the GGA PBEsol, each self-consistent. A binding energy is the total energy with one core electron taken from one atom, less the ground state's, with the atoms held. The valence electrons relax about the hole. The hole is spherical and has no spin, and the other core electrons are frozen, so there are no multiplets, spin–orbit splittings, satellites or widths. The structures were relaxed beforehand in our DFT code's r²SCAN. The runs have the one k-point (¼, ¼, 0), 0.2 eV of Gaussian smearing and no spin. The electron goes to the Fermi level, so the cell stays neutral. The hole's periodic images are removed by this study's own model of a Gaussian charge between grounded plates, with the oxide's calculated optical permittivity. The metal's electrons screen the hole, partly on its own atom, whose gain is counted in the bands within about 1 eV of the Fermi level. Holes are made only in the metal and within about 5.5 Å of it, since in so small a cell a further one and its images can pull the oxide's conduction band down to the Fermi level. The defect has the lowest form that a search found near its site, from starts that were built by rule or proposed by learned potentials. It's named as it was built, and its bonds show what it became. Only a few of the added and near atoms have a hole. Most near ones were picked for a bond to an added atom or for the largest change of their potential in our DFT code, so they aren't typical. The Fermi level sets its charge. Its own images are removed by that model too, with the static permittivity and a charge that is fitted to the far atoms' levels. Each binding energy is calculated as a difference from the same line in a gas, and put on an absolute scale by the measured O 1s at 539.9 eV in H₂O (as given in Huang, J. Chem. Theory Comput., 20, 7990, 2024). A shift uses no measured value. Against measurements, this study's HSE06 values (r²SCAN's at metals) were off on average by 0.32 eV (28.4%) in 55 shifts of atoms at interfaces or defects (with the right sign in 50 of the 51 of 0.3 eV or more), 0.33 eV (12.1%) in 16 shifts between layers (with the right sign in 16 of the 16 of 0.3 eV or more) and 0.42 eV (42% of a typical shift of 1 eV) in 38 lines counted from another element's or from a metal's Fermi level. Our marks are 25% with nine right signs in ten for each of the first two groups, and 0.5 eV for the third. By those, the first misses. Without GeO₂'s values, whose miss led us to change Ge's PAW file, the first group was 0.29 eV (26.6%) off, and the first misses. 49 more measured values have no calculated one. A measured peak's assignment to a bonding is itself often inferred, and some were measured on another shell, as Ga's and Ge's 3d. Of the shifts in the first two groups, O's 12 were 0.50 eV (32.1%) off. As a test of the frozen core, HSE06's shifts between gas molecules were set against all-electron ΔSCF in PySCF: O 1s was, on average over 15 shifts, 0.02 eV (1%) off. Each value is one atom's, in one small model, and atoms of one bonding differ by a few tenths of an eV in a glass. The core is frozen but for the hole."], "members": [{"member": "TiN(111) with 5.6 more O per nm²: interstitial N, 1.4 Å outside the electrode's outer plane at interface 2: O345, 2.5 Å from the defect's centre, with bonds to two Zr and one Ti", "note": "With the defect, O345 lies 2.3 Å from its own site in the clean stack; the added N375 has taken the site of O345; 8 bonds beyond the defect's own atoms have formed or broken, so the changes include a rearrangement of the stack.", "r²SCAN": -1.36, "LAK": -1.4, "PBEsol": -1.26}, {"member": "TiN(111): interstitial N, 1.4 Å outside the electrode's outer plane at interface 1: O142, 3.0 Å from the defect's centre, with bonds to three Ti and one Zr", "r²SCAN": -0.09, "LAK": -0.08, "PBEsol": -0.09}, {"member": "W(001) with 6.0 more O per nm²: interstitial N, in the electrode's outer plane at interface 1: O263, 3.2 Å from the defect's centre, with bonds to two Zr and one W", "note": "With the defect, O263 lies 1.4 Å from its own site in the clean stack.", "r²SCAN": 0.19, "LAK": 0.19, "PBEsol": 0.2}], "agreement": {"margin": 0.1, "all methods": {"on_each_member's_sign": {"agree": 2, "disagree": 0, "too_close_to_tell": 1}, "on_each_pair's_order": {"agree": 3, "disagree": 0}}, "LAK against r²SCAN": {"on_each_member's_sign": {"agree": 2, "disagree": 0, "too_close_to_tell": 1}, "on_each_pair's_order": {"agree": 3, "disagree": 0}, "mean_difference": -0.01, "mean_absolute_difference_as_percent_of_the_mean_size": 3.0, "mean_absolute_difference_in_changes_between_members_as_percent_of_their_mean_size": 3.2}, "PBEsol against r²SCAN": {"on_each_member's_sign": {"agree": 2, "disagree": 0, "too_close_to_tell": 1}, "on_each_pair's_order": {"agree": 3, "disagree": 0}, "mean_difference": 0.0367, "mean_absolute_difference_as_percent_of_the_mean_size": 6.7, "mean_absolute_difference_in_changes_between_members_as_percent_of_their_mean_size": 6.5}}}, {"quantity": "the change that the defect makes in an atom's Ti 2p binding energy, in eV", "methods_and_checks": ["XPS binding energies by ΔSCF in VASP 6.6.1, with plane waves to 420 eV and PAW potentials, in the meta-GGA r²SCAN, the meta-GGA LAK and the GGA PBEsol, each self-consistent. A binding energy is the total energy with one core electron taken from one atom, less the ground state's, with the atoms held. The valence electrons relax about the hole. The hole is spherical and has no spin, and the other core electrons are frozen, so there are no multiplets, spin–orbit splittings, satellites or widths. The structures were relaxed beforehand in our DFT code's r²SCAN. The runs have the one k-point (¼, ¼, 0), 0.2 eV of Gaussian smearing and no spin. The electron goes to the Fermi level, so the cell stays neutral. The hole's periodic images are removed by this study's own model of a Gaussian charge between grounded plates, with the oxide's calculated optical permittivity. The metal's electrons screen the hole, partly on its own atom, whose gain is counted in the bands within about 1 eV of the Fermi level. Holes are made only in the metal and within about 5.5 Å of it, since in so small a cell a further one and its images can pull the oxide's conduction band down to the Fermi level. The defect has the lowest form that a search found near its site, from starts that were built by rule or proposed by learned potentials. It's named as it was built, and its bonds show what it became. Only a few of the added and near atoms have a hole. Most near ones were picked for a bond to an added atom or for the largest change of their potential in our DFT code, so they aren't typical. The Fermi level sets its charge. Its own images are removed by that model too, with the static permittivity and a charge that is fitted to the far atoms' levels. Each binding energy is calculated as a difference from the same line in a gas, and put on an absolute scale by the measured Ti 2p₃/₂ at 465.4 eV in TiCl₄ (as given in Kahk, Faraday Discuss., 236, 364, 2022). A shift uses no measured value. Against measurements, this study's HSE06 values (r²SCAN's at metals) were off on average by 0.32 eV (28.4%) in 55 shifts of atoms at interfaces or defects (with the right sign in 50 of the 51 of 0.3 eV or more), 0.33 eV (12.1%) in 16 shifts between layers (with the right sign in 16 of the 16 of 0.3 eV or more) and 0.42 eV (42% of a typical shift of 1 eV) in 38 lines counted from another element's or from a metal's Fermi level. Our marks are 25% with nine right signs in ten for each of the first two groups, and 0.5 eV for the third. By those, the first misses. Without GeO₂'s values, whose miss led us to change Ge's PAW file, the first group was 0.29 eV (26.6%) off, and the first misses. 49 more measured values have no calculated one. A measured peak's assignment to a bonding is itself often inferred, and some were measured on another shell, as Ga's and Ge's 3d. As a test of the frozen core, HSE06's shifts between gas molecules were set against all-electron ΔSCF in PySCF: Ti 2p was, in one shift, 0.29 eV (7%) too large. Each value is one atom's, in one small model, and atoms of one bonding differ by a few tenths of an eV in a glass. The core is frozen but for the hole."], "members": [{"member": "TiN(111) with 5.6 more O per nm²: interstitial N, 1.4 Å outside the electrode's outer plane at interface 2: Ti19, bonded to the added N, with bonds to four N and one O", "note": "With the defect, O345 lies 2.3 Å from its own site in the clean stack; the added N375 has taken the site of O345; 8 bonds beyond the defect's own atoms have formed or broken, so the changes include a rearrangement of the stack.", "r²SCAN": -0.14, "LAK": -0.12, "PBEsol": -0.18}, {"member": "TiN(111) with 5.6 more O per nm²: interstitial N, 1.5 Å outside the electrode's outer plane at interface 1: Ti127, bonded to the added N, with bonds to four N and two O", "note": "With the defect, the added N375 has taken the site of O146, which has moved by 3.5 Å; 10 bonds beyond the defect's own atoms have formed or broken, so the changes include a rearrangement of the stack.", "r²SCAN": 0.0, "LAK": 0.01, "PBEsol": -0.02}, {"member": "TiN(111): interstitial N, 1.4 Å outside the electrode's outer plane at interface 1: Ti126, bonded to the added N, with bonds to four N and one O", "r²SCAN": 0.27, "LAK": 0.26, "PBEsol": 0.26}], "agreement": {"margin": 0.1, "all methods": {"on_each_member's_sign": {"agree": 2, "disagree": 0, "too_close_to_tell": 1}, "on_each_pair's_order": {"agree": 3, "disagree": 0}}, "LAK against r²SCAN": {"on_each_member's_sign": {"agree": 2, "disagree": 0, "too_close_to_tell": 1}, "on_each_pair's_order": {"agree": 3, "disagree": 0}, "mean_difference": 0.00667, "mean_absolute_difference_as_percent_of_the_mean_size": 9.8, "mean_absolute_difference_in_changes_between_members_as_percent_of_their_mean_size": 7.3}, "PBEsol against r²SCAN": {"on_each_member's_sign": {"agree": 2, "disagree": 0, "too_close_to_tell": 1}, "on_each_pair's_order": {"agree": 3, "disagree": 0}, "mean_difference": -0.0233, "mean_absolute_difference_as_percent_of_the_mean_size": 17.1, "mean_absolute_difference_in_changes_between_members_as_percent_of_their_mean_size": 7.3}}}, {"quantity": "the change that the defect makes in an atom's Zr 3d binding energy, in eV", "methods_and_checks": ["XPS binding energies by ΔSCF in VASP 6.6.1, with plane waves to 420 eV and PAW potentials, in the meta-GGA r²SCAN, the meta-GGA LAK and the GGA PBEsol, each self-consistent. A binding energy is the total energy with one core electron taken from one atom, less the ground state's, with the atoms held. The valence electrons relax about the hole. The hole is spherical and has no spin, and the other core electrons are frozen, so there are no multiplets, spin–orbit splittings, satellites or widths. The structures were relaxed beforehand in our DFT code's r²SCAN. The runs have the one k-point (¼, ¼, 0), 0.2 eV of Gaussian smearing and no spin. The electron goes to the Fermi level, so the cell stays neutral. The hole's periodic images are removed by this study's own model of a Gaussian charge between grounded plates, with the oxide's calculated optical permittivity. The metal's electrons screen the hole, partly on its own atom, whose gain is counted in the bands within about 1 eV of the Fermi level. Holes are made only in the metal and within about 5.5 Å of it, since in so small a cell a further one and its images can pull the oxide's conduction band down to the Fermi level. The defect has the lowest form that a search found near its site, from starts that were built by rule or proposed by learned potentials. It's named as it was built, and its bonds show what it became. Only a few of the added and near atoms have a hole. Most near ones were picked for a bond to an added atom or for the largest change of their potential in our DFT code, so they aren't typical. The Fermi level sets its charge. Its own images are removed by that model too, with the static permittivity and a charge that is fitted to the far atoms' levels. Each binding energy is calculated as a difference from the same line in a gas. A shift uses no measured value. Against measurements, this study's HSE06 values (r²SCAN's at metals) were off on average by 0.32 eV (28.4%) in 55 shifts of atoms at interfaces or defects (with the right sign in 50 of the 51 of 0.3 eV or more), 0.33 eV (12.1%) in 16 shifts between layers (with the right sign in 16 of the 16 of 0.3 eV or more) and 0.42 eV (42% of a typical shift of 1 eV) in 38 lines counted from another element's or from a metal's Fermi level. Our marks are 25% with nine right signs in ten for each of the first two groups, and 0.5 eV for the third. By those, the first misses. Without GeO₂'s values, whose miss led us to change Ge's PAW file, the first group was 0.29 eV (26.6%) off, and the first misses. 49 more measured values have no calculated one. A measured peak's assignment to a bonding is itself often inferred, and some were measured on another shell, as Ga's and Ge's 3d. As a test of the frozen core, HSE06's shifts between gas molecules were set against all-electron ΔSCF in PySCF: Zr 3d was, in one shift, 0.09 eV (4%) too large. Each value is one atom's, in one small model, and atoms of one bonding differ by a few tenths of an eV in a glass. The core is frozen but for the hole."], "members": [{"member": "TiN(111) with 5.6 more O per nm²: interstitial N, 1.4 Å outside the electrode's outer plane at interface 2: Zr334, bonded to the added N, with bonds to seven O and one N", "note": "With the defect, O345 lies 2.3 Å from its own site in the clean stack; the added N375 has taken the site of O345; 8 bonds beyond the defect's own atoms have formed or broken, so the changes include a rearrangement of the stack. In r²SCAN, LAK and PBEsol the hole on Zr334 with the defect takes much of an electron from the metal, so its line is a well-screened state's, up to about 1 eV under the poorly screened one. In LAK and PBEsol the hole on Zr334 in the clean stack takes much of an electron from the metal, so its line is a well-screened state's, up to about 1 eV under the poorly screened one.", "LAK": -0.35, "PBEsol": -0.32}, {"member": "TiN(111): interstitial N, 1.4 Å outside the electrode's outer plane at interface 1: Zr154, bonded to the added N, with bonds to four O and one N", "note": "In r²SCAN and PBEsol the hole on Zr154 with the defect takes much of an electron from the metal, so its line is a well-screened state's, up to about 1 eV under the poorly screened one. In r²SCAN, LAK and PBEsol the hole on Zr154 in the clean stack takes much of an electron from the metal, so its line is a well-screened state's, up to about 1 eV under the poorly screened one.", "r²SCAN": 0.37, "LAK": 0.37, "PBEsol": 0.33}], "agreement": {"margin": 0.1, "all methods": {"on_each_member's_sign": {"agree": 2, "disagree": 0}, "on_each_pair's_order": {"agree": 1, "disagree": 0}}, "PBEsol against LAK": {"on_each_member's_sign": {"agree": 2, "disagree": 0}, "on_each_pair's_order": {"agree": 1, "disagree": 0}, "mean_difference": -0.005, "mean_absolute_difference_as_percent_of_the_mean_size": 9.7, "mean_absolute_difference_in_changes_between_members_as_percent_of_their_mean_size": 9.7}}}]}